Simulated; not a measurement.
{"formula": "MgZrTa", "space_group": "Cmme", "property": "orbital make-up of the electronic states", "method": {"name": "r²SCAN, with Löwdin's projections of the states", "program": "our DFT code", "known_error": "In our tests on 61 crystals, our DFT code and VASP agreed within 0.05 eV on a centre and 1 point on a share nine times in ten, but another choice of orbitals often changes a share by 10 to 60% of itself, and typically moves a centre by 0.1 eV, or by 0.3 for an early metal's d and 0.7 for a metal's p."}, "notes": ["Our DFT code projects the states on free atoms' orbitals, made orthogonal by Löwdin's method, and our own script averages over energy, so counts and shares are approximate.", "A shell's centre is the mean energy of the middle 80% of its filled states, over all its element's atoms, and its marks are the means around their 10% and 90% points. Its count includes its share of the bonds, so a formally empty shell has one too.", "Energies are from the Fermi level, and states are counted down to −17 eV. A shell may have gaps between its marks, so its centre is a mean and needn't be a level. Weight in a distant band can pull a mark far out, and the centre too.", "Densities of states are of both spins, and are converged to about 5%, except beside narrow peaks and in dips. Those at the Fermi level are averaged over about 0.1 eV, so beside a steep edge they take in its tail.", "The rest of the states lies in shells that aren't named, such as most elements' outer s, or in no orbital, as between the atoms. Most metals' empty p shells aren't projected on, so their neighbours' counts and shares take in part of that weight.", "These states are calculated without spin–orbit coupling, which would split Ta 5d."], "values": {"filled_shells": {"Zr 4d": {"electrons_per_atom": 3.3, "centre_eV": -1.41, "lower_mark_eV": -3.1, "upper_mark_eV": -0.3}, "Ta 5d": {"electrons_per_atom": 4.0, "centre_eV": -1.66, "lower_mark_eV": -3.5, "upper_mark_eV": -0.3}}, "states_at_the_fermi_level_per_eV_per_atom": 0.92, "mean_states_per_eV_per_atom_in_ranges_from_the_fermi_level": {"−1.5 to 0 eV": 1.04, "−0.3 to 0 eV": 1.03, "0 to 0.3 eV": 0.89, "0 to 1.5 eV": 0.71}, "shares_at_the_fermi_level_percent": {"Zr 4d": 44, "Ta 5d": 36, "the rest": 20}, "states_at_the_fermi_level_per_eV_per_atom_of_its_element": {"Zr 4d": 1.2, "Ta 5d": 1.0}}, "structure": {"cell": {"a": 3.527, "b": 4.838, "c": 14.689}, "sites": [["Mg", "4g", 0, 0.25, 0.0869], ["Zr", "4g", 0, 0.25, 0.7312], ["Ta", "4g", 0, 0.25, 0.4269]], "relaxed_in": "r²SCAN", "starting_structure": "a calculated one from the Alexandria database"}, "ground_state": {"method": "r²SCAN", "program": "our DFT code", "energy_above_hull_meV_per_atom": 78, "magnetic_order": "none"}, "notes_on_the_results": {"notes": ["Within 1.5 eV of the Fermi level the density of states, per eV and atom and averaged over about 0.1 eV, is highest (1.20) at −0.85 eV. Within 1.5 eV of the Fermi level it is lowest (0.36) at +1.10 eV."]}, "run_times": {"this_property": ["Our DFT code, r²SCAN single point with density of states (6 atoms, 432 k-points, 2,645-point k-mesh for the density of states): 16 s on 16 vCPUs (AMD EPYC)."]}}